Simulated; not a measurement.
{"material": "amorphous SiO₂/largely crystalline HfO₂ with an oxide layer of 50% Ge and 50% Tl", "family": "dipole layers between amorphous silica and largely crystalline hafnia", "design": {"dopant": "Tl", "codopant": "Ge", "share": 50}, "added_cations_1e14_per_cm2": {"Ge": 3.63, "Tl": 3.63}, "method": "Learned potentials made this structure. NEP89 quenched the two films, and PET-MAD relaxed them, and then, with every mass set to 25 u, melted the middle of the stack at 5000 K, held it at 3200 K for 4.5 ps, cooled it to 1400 K in 9 ps and then to 100 K, and relaxed it. r²SCAN at 500 eV (PAW, Γ point, dipole correction) then relaxed it for up to 12 steps, towards 0.12 eV/Å. Atoms tagged 0 stayed where the potentials put them, and those tagged 2 moved as one body. The undoped stacks' and crystalline oxides' values were calculated beforehand in the DFT code, with the same PAW files. A threshold shift is the vacuum step of a blank, which is the same stack with a layer of HfO₂, less this stack's.", "check_against_measurements": "This method missed its check: for six elements, differences between mean shifts were 0.32 V off, where 0.25 was allowed and predicting no change gives 0.44. That supports a large change's direction, and not its size. The other quantities are unchecked. No measured shift was compared for Ge. No measured shift was compared for Tl.", "limits": "There is no silicon channel, gate metal or fixed charge, and the layer was put at the interface by hand. The potentials have no explicit long-range electrostatics. PET-MAD's energies favour large dipoles more than r²SCAN's do, so it probably exaggerates differences between layers. The slab's free faces can set its gap. The melt's height is fixed by an assumed volume for each oxide, which the added thickness mostly repeats.", "note": "This is one small glass. Its step scatters from glass to glass by 0.6 to 1.2 V, depending on the layer, so only the mean of many is a prediction. A state's shares are as the DFT code divides it among the atoms, and another division would give other shares.", "zero_of_the_shifts": "The blank only adds HfO₂ to HfO₂, which should shift nothing, yet its vacuum step lies 0.26 ± 0.05 V from that of the stack with no layer, for an unknown cause. So the zero of these shifts is unsure by about that much, and those from the blank were mostly more negative than the measured ones.", "threshold_shift_of_all_cells_V": {"mean": -0.809, "standard_error": 0.084, "cells": 128, "mean_from_the_stack_with_no_layer": -0.544}, "r2SCAN": {"vacuum_step_hafnia_less_silica_eV": -1.518, "slab_gap_eV": 4.002, "highest_filled_state_shares": {"O": 0.76, "Si": 0.03, "Hf": 0.0, "Tl": 0.2, "Ge": 0.0}, "lowest_empty_state_shares": {"O": 0.51, "Si": 0.0, "Hf": 0.38, "Tl": 0.04, "Ge": 0.08}, "threshold_shift_V": -0.307, "largest_force_left_eV_per_angstrom": 0.106, "dopants": {"Ge": {"effective_coordination_number": 4.14, "oxygen_bond_angstrom": 1.771, "share_of_its_oxygens_on_Si": 0.13, "share_of_its_oxygens_on_Hf": 0.73}, "Tl": {"effective_coordination_number": 3.96, "oxygen_bond_angstrom": 2.697, "share_of_its_oxygens_on_Si": 0.39, "share_of_its_oxygens_on_Hf": 0.5}}, "Si_O_Si_bridges": 47, "oxygens_on_one_Si": 3, "O_O_bonds": 0}, "structure_from_the_learned_potentials": {"cell_angstrom": [10.5, 10.5, 29.0], "elements": "O Si O O O O O O Si Si O O O Si O O O Si O O Si O O O Si Si O Si Si Si Si O O O O O O Si Si O Si O Si O O O O O Si Si O O O Si O O O Si O O Si O Si O O Si Si O O O O O Hf O O O Hf O O O O O O O O O Hf O Hf O O O O O O O Hf O O O O O Hf O Hf O O O Hf O Hf Hf Hf O O O Hf O Hf Hf O O O Hf Hf O Hf O Hf O O Hf O O O Hf O Hf Hf Hf O Hf O O Tl O O O Ge O Ge O Ge O O Ge O Tl Tl O O Tl", "tags": "110000110001111101010001101100011000100010010101110001001001010101101000212111222211222212122122111221111212222212121111211221222122111112122111111111111111111111", "positions_angstrom": [[6.8, 2.586, 12.951], [0.721, 1.205, 9.206], [7.84, 9.416, 5.635], [8.157, 5.403, 7.425], [1.144, 0.239, 5.882], [3.814, 4.537, 5.622], [6.561, 8.747, 10.399], [6.957, 0.795, 9.559], [5.002, 1.686, 6.158], [2.759, 5.348, 6.585], [5.724, 2.92, 5.412], [4.435, 1.619, 12.267], [4.571, 10.4, 10.064], [4.296, 0.102, 11.664], [7.554, 5.172, 11.575], [5.865, 7.02, 12.172], [7.448, 3.324, 8.933], [9.164, 5.166, 11.332], [1.737, 1.59, 8.004], [2.829, 10.144, 12.264], [8.158, 5.497, 5.797], [0.932, 2.723, 5.684], [3.029, 6.828, 6.004], [9.343, 5.049, 9.73], [9.672, 8.211, 11.64], [9.995, 9.21, 8.688], [9.8, 8.45, 10.062], [0.647, 2.884, 11.646], [6.322, 9.556, 6.201], [4.019, 7.942, 6.619], [8.679, 4.283, 8.475], [5.384, 5.686, 9.939], [9.818, 6.579, 11.879], [1.177, 5.092, 6.484], [6.14, 9.698, 7.819], [0.122, 8.522, 5.639], [9.858, 3.873, 12.061], [4.744, 5.787, 8.481], [5.435, 4.437, 5.866], [9.903, 0.354, 8.737], [5.991, 5.597, 11.439], [5.652, 0.36, 5.541], [0.051, 3.935, 6.262], [3.038, 4.169, 18.473], [9.838, 3.474, 7.657], [5.534, 2.79, 10.355], [8.956, 8.503, 7.675], [1.445, 0.152, 10.226], [1.277, 10.441, 11.819], [6.312, 2.197, 9.061], [4.578, 7.365, 8.056], [5.369, 8.294, 5.787], [9.338, 4.465, 5.308], [6.572, 8.534, 12.135], [8.583, 6.984, 5.397], [2.973, 9.179, 6.529], [0.357, 2.513, 10.074], [1.333, 9.26, 6.486], [5.412, 1.902, 7.703], [1.992, 3.601, 12.007], [9.041, 8.372, 6.053], [5.404, 9.698, 12.431], [1.845, 1.586, 6.384], [8.244, 8.688, 12.188], [5.596, 4.886, 7.428], [5.476, 2.837, 11.979], [6.06, 9.93, 9.436], [3.397, 1.702, 5.975], [0.385, 9.139, 12.271], [3.217, 5.222, 8.168], [0.969, 8.95, 8.042], [6.674, 5.241, 5.168], [6.363, 7.729, 23.406], [2.289, 2.622, 16.354], [10.32, 5.991, 23.78], [9.069, 6.209, 20.18], [7.82, 9.28, 18.493], [8.963, 2.25, 20.062], [2.262, 9.487, 23.827], [5.066, 9.478, 23.776], [2.58, 4.232, 22.003], [10.361, 4.242, 21.816], [3.838, 9.613, 20.152], [1.553, 9.975, 16.587], [2.262, 5.981, 23.821], [7.836, 0.732, 22.015], [6.362, 0.73, 23.403], [7.508, 9.483, 23.833], [1.288, 3.086, 17.918], [10.367, 0.734, 21.819], [1.114, 7.382, 16.913], [10.312, 2.494, 23.77], [2.586, 0.732, 22.012], [5.522, 3.249, 17.852], [5.117, 7.724, 21.818], [7.839, 7.737, 22.022], [2.569, 9.992, 18.306], [4.246, 6.018, 20.008], [7.076, 0.988, 18.566], [5.109, 4.228, 21.81], [2.256, 2.486, 23.822], [4.996, 2.848, 14.95], [5.271, 0.704, 19.597], [9.074, 9.477, 20.186], [4.058, 3.572, 16.515], [10.369, 7.748, 21.827], [1.53, 1.355, 18.983], [7.833, 4.238, 22.01], [3.7, 5.981, 22.293], [7.503, 2.483, 23.821], [8.951, 5.987, 22.306], [1.112, 4.235, 23.4], [2.554, 6.248, 17.809], [5.115, 0.725, 21.815], [0.785, 4.966, 17.172], [5.065, 5.974, 23.772], [4.944, 7.899, 19.677], [1.074, 9.402, 19.533], [0.118, 7.684, 19.822], [10.325, 9.031, 16.444], [5.061, 2.482, 23.769], [9.492, 10.33, 17.806], [3.59, 8.036, 18.128], [1.118, 7.737, 23.41], [1.113, 0.736, 23.404], [7.007, 4.369, 19.39], [3.702, 9.482, 22.298], [7.508, 5.98, 23.831], [8.946, 2.487, 22.296], [9.28, 9.917, 14.937], [10.318, 9.495, 23.79], [3.696, 2.482, 22.292], [4.237, 2.388, 20.21], [7.7, 2.759, 15.978], [6.293, 9.429, 19.787], [7.894, 2.774, 18.106], [7.24, 9.017, 16.621], [6.358, 4.231, 23.398], [10.182, 0.721, 19.59], [8.955, 9.487, 22.31], [2.587, 7.734, 22.015], [4.883, 4.132, 19.6], [4.209, 0.548, 17.96], [6.749, 7.202, 18.785], [4.129, 9.948, 14.976], [9.436, 7.745, 18.075], [6.548, 0.508, 14.794], [9.494, 7.128, 15.52], [10.064, 6.232, 16.897], [1.487, 6.395, 19.51], [6.606, 2.256, 14.701], [6.724, 8.411, 14.001], [7.554, 9.578, 14.989], [3.779, 5.491, 16.33], [0.613, 1.344, 12.387], [7.859, 5.859, 19.0], [5.119, 4.441, 12.232], [2.525, 5.533, 13.072], [10.16, 2.021, 14.944], [9.867, 2.526, 17.728], [8.626, 5.221, 17.533], [7.038, 6.17, 15.009]]}, "structure_after_r2SCAN": {"cell_angstrom": [10.5, 10.5, 29.0], "elements": "O Si O O O O O O Si Si O O O Si O O O Si O O Si O O O Si Si O Si Si Si Si O O O O O O Si Si O Si O Si O O O O O Si Si O O O Si O O O Si O O Si O Si O O Si Si O O O O O Hf O O O Hf O O O O O O O O O Hf O Hf O O O O O O O Hf O O O O O Hf O Hf O O O Hf O Hf Hf Hf O O O Hf O Hf Hf O O O Hf Hf O Hf O Hf O O Hf O O O Hf O Hf Hf Hf O Hf O O Tl O O O Ge O Ge O Ge O O Ge O Tl Tl O O Tl", "tags": "110000110001111101010001101100011000100010010101110001001001010101101000212111222211222212122122111221111212222212121111211221222122111112122111111111111111111111", "positions_angstrom": [[6.517, 2.512, 12.989], [0.712, 1.218, 9.204], [7.84, 9.416, 5.635], [8.157, 5.403, 7.425], [1.144, 0.239, 5.882], [3.814, 4.537, 5.622], [6.469, 8.73, 10.361], [6.891, 0.794, 9.599], [5.002, 1.686, 6.158], [2.759, 5.348, 6.585], [5.724, 2.92, 5.412], [4.208, 1.639, 12.121], [4.468, 10.383, 9.991], [4.171, 0.094, 11.59], [7.49, 5.158, 11.619], [5.73, 7.009, 12.096], [7.448, 3.324, 8.933], [9.098, 5.169, 11.347], [1.737, 1.59, 8.004], [2.735, 10.087, 12.255], [8.158, 5.497, 5.797], [0.932, 2.723, 5.684], [3.029, 6.828, 6.004], [9.296, 5.057, 9.748], [9.569, 8.218, 11.64], [9.995, 9.21, 8.688], [9.772, 8.464, 10.069], [0.596, 2.898, 11.652], [6.322, 9.556, 6.201], [4.019, 7.942, 6.619], [8.679, 4.283, 8.475], [5.401, 5.649, 9.911], [9.753, 6.586, 11.879], [1.177, 5.092, 6.484], [6.14, 9.698, 7.819], [0.122, 8.522, 5.639], [9.788, 3.865, 12.056], [4.744, 5.787, 8.481], [5.435, 4.437, 5.866], [9.903, 0.354, 8.737], [5.93, 5.573, 11.427], [5.652, 0.36, 5.541], [0.051, 3.935, 6.262], [2.439, 4.095, 18.388], [9.838, 3.474, 7.657], [5.483, 2.817, 10.316], [8.956, 8.503, 7.675], [1.403, 0.161, 10.241], [1.188, 10.444, 11.828], [6.3, 2.204, 9.058], [4.578, 7.365, 8.056], [5.369, 8.294, 5.787], [9.338, 4.465, 5.308], [6.442, 8.525, 12.083], [8.583, 6.984, 5.397], [2.973, 9.179, 6.529], [0.355, 2.53, 10.074], [1.333, 9.26, 6.486], [5.412, 1.902, 7.703], [1.922, 3.644, 12.037], [9.041, 8.372, 6.053], [5.314, 9.741, 12.341], [1.845, 1.586, 6.384], [8.121, 8.648, 12.161], [5.596, 4.886, 7.428], [5.291, 2.832, 11.92], [5.988, 9.935, 9.422], [3.397, 1.702, 5.975], [0.255, 9.176, 12.296], [3.217, 5.222, 8.168], [0.969, 8.95, 8.042], [6.674, 5.241, 5.168], [5.736, 7.65, 23.326], [1.715, 2.532, 16.261], [9.692, 5.911, 23.699], [8.456, 6.137, 20.098], [7.228, 9.205, 18.431], [8.348, 2.16, 19.996], [1.634, 9.407, 23.747], [4.439, 9.399, 23.696], [1.952, 4.152, 21.923], [9.733, 4.163, 21.736], [3.226, 9.533, 20.074], [1.007, 9.891, 16.502], [1.634, 5.901, 23.74], [7.208, 0.653, 21.935], [5.734, 0.65, 23.323], [6.88, 9.404, 23.752], [0.722, 3.0, 17.828], [9.739, 0.654, 21.739], [0.555, 7.299, 16.801], [9.684, 2.414, 23.69], [1.958, 0.652, 21.931], [4.9, 3.155, 17.771], [4.489, 7.644, 21.738], [7.211, 7.657, 21.942], [1.984, 9.913, 18.237], [3.644, 5.942, 19.907], [6.479, 0.907, 18.49], [4.482, 4.149, 21.73], [1.628, 2.406, 23.741], [4.517, 2.872, 14.85], [4.669, 0.63, 19.51], [8.468, 9.399, 20.108], [3.481, 3.493, 16.396], [9.741, 7.668, 21.747], [0.96, 1.268, 18.9], [7.205, 4.158, 21.93], [3.072, 5.901, 22.213], [6.875, 2.403, 23.741], [8.323, 5.907, 22.226], [0.485, 4.156, 23.319], [1.969, 6.173, 17.717], [4.488, 0.646, 21.735], [0.189, 4.882, 17.097], [4.437, 5.895, 23.691], [4.341, 7.818, 19.597], [0.472, 9.325, 19.452], [-0.477, 7.608, 19.754], [9.779, 8.971, 16.388], [4.433, 2.402, 23.688], [8.913, 10.245, 17.744], [3.006, 7.96, 18.033], [0.49, 7.657, 23.329], [0.485, 0.656, 23.324], [6.399, 4.296, 19.299], [3.074, 9.402, 22.218], [6.88, 5.9, 23.75], [8.318, 2.407, 22.216], [8.783, 9.953, 14.913], [9.69, 9.415, 23.71], [3.069, 2.403, 22.212], [3.626, 2.306, 20.126], [7.178, 2.687, 15.97], [5.676, 9.353, 19.694], [7.326, 2.69, 18.066], [6.7, 8.932, 16.545], [5.73, 4.151, 23.318], [9.602, 0.651, 19.507], [8.327, 9.407, 22.23], [1.959, 7.655, 21.934], [4.261, 4.046, 19.507], [3.629, 0.449, 17.87], [6.158, 7.132, 18.713], [3.668, 9.5, 14.913], [8.882, 7.66, 17.994], [5.96, 0.448, 14.834], [8.925, 7.06, 15.43], [9.487, 6.167, 16.816], [0.9, 6.337, 19.419], [6.101, 2.191, 14.694], [6.469, 8.378, 13.895], [7.07, 9.59, 14.966], [3.187, 5.412, 16.243], [0.562, 1.364, 12.391], [7.258, 5.779, 18.905], [4.999, 4.446, 12.188], [2.427, 5.669, 12.883], [9.667, 2.015, 14.816], [9.304, 2.417, 17.702], [8.04, 5.165, 17.444], [6.587, 6.124, 14.925]]}, "run_times": ["melt and quench of 2 cells with the learned potential PET-MAD, 64 runs (162 atoms): 2,270 to 5,699 s each on 4 vCPUs (AMD EPYC, Intel Xeon).", "r²SCAN relaxation, 128 runs (162 atoms): 89 to 699 s each on 16 vCPUs (AMD EPYC, Intel Xeon).", "HSE06 single point, 4 runs (162 atoms): 408 to 1,136 s each on 16 vCPUs (AMD EPYC, Intel Xeon)."]}